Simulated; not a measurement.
{"formula": "K2WO2F4", "space_group": "C2/m", "property": "effective masses", "method": {"name": "r²SCAN without spin–orbit coupling or phonons, as the bare bands' conductivity masses, averaged over each edge's carriers at 300 K", "program": "The DFT code and BoltzTraP2 26.3.1"}, "notes": ["A carrier's mass is the harmonic mean over directions.", "The distance to the next band is the least at one k-point, among the states within 0.1 eV of the edge.", "Values are capped at 50 mₑ. A heavier mass is only rough, and the interpolation's noise can make it far too light.", "Coordinates of k are in the reciprocal axes of the conventional cell.", "The remaining notes are on the crystal's structure and ground state.", "The gap in r²SCAN is typically 20 to 30% too narrow, by our tests."], "caution": "Some of these results are doubtful; see the notes after them.", "structure": {"cell": {"a": 10.247, "b": 5.672, "c": 4.674, "beta": 91.28}, "sites": [["K", "4i", 0.3224, 0, 0.6904], ["W", "2a", 0, 0, 0], ["O", "4i", 0.1515, 0, 0.2072], ["F", "8j", 0.07, 0.2439, 0.7629]], "relaxed_in": "r²SCAN", "starting_structure": "a calculated one, made by putting other elements into a structure from the Materials Project or the Crystallography Open Database and relaxing it with the learned potential PET-OMat"}, "values": {"electron_mass_mₑ": 12, "electron_masses_by_direction_mₑ": {"along b": 4.1, "at 14° from c": "over 50", "at 14° from the normal to the bc plane": "over 50"}, "electron_density_of_states_mass_mₑ": 21, "effective_density_of_conduction_states_at_300_K_per_cm3": 2.3e+21, "conduction_bottom_at": "Γ", "distance_to_the_next_conduction_band_eV": 1.52, "hole_mass_mₑ": 22, "hole_masses_by_direction_mₑ": {"along a": 10, "along b": 36, "normal to the ab plane": "over 50"}, "hole_density_of_states_mass_mₑ": 23, "effective_density_of_valence_states_at_300_K_per_cm3": 2.7e+21, "valence_top_at": "zone-boundary point k = (0, 0, 0.5)", "distance_to_the_next_valence_band_eV": 0.33}, "ground_state": {"method": "r²SCAN", "program": "dft", "energy_above_hull_meV_per_atom": 119, "magnetic_order": "none"}, "notes_on_the_results": {"notes": ["Electrons, whose edge lies at Γ: 4.09 mₑ along b, 320 at 14° from c and 1100 at 14° from the normal to the bc plane, with a harmonic mean of 12.1. Their density-of-states mass, with all bands and valleys, is 20.6 mₑ. At the edge's own wavevector, the next band lies 1.65 eV higher. Among the states within 0.1 eV of the edge, that vertical distance falls to about 1.52 eV.", "The valence band comes within 0.02 eV of its top at Γ too.", "Holes, whose edge lies at the zone-boundary point k = (0, 0, 0.5): 10.1 mₑ along a, 36.3 along b and 98 normal to the ab plane, with a harmonic mean of 22.0. Their band comes within 0.02 eV of that edge at Γ, where the gap counts as direct. Their density-of-states mass, with all bands and valleys, is 22.7 mₑ. At the edge's own wavevector, the next band lies 0.37 eV lower. Among the states within 0.1 eV of the edge, that vertical distance falls to about 0.33 eV.", "The remaining notes are on the crystal's structure and ground state.", "The crystal lies 119 meV per atom above another structure of this formula, one built by analogy with a form of Na₂WO₂F₄, in space group Pbcn."], "on_the_method": {"known_error": "We have no test on bands as narrow as its electrons' and holes', whose masses depend strongly on the functional, and whose real carriers often hop as small polarons."}}, "run_times": {"this_property": ["r²SCAN single point with band energies (9 atoms, 72 k-points, bands at 114 k-points): 10 s on 4 vCPUs (Intel Xeon).", "r²SCAN single point with band energies, 3 runs (9 atoms, 72 k-points): from 6 s to 12 s (both of those: bands at 320 k-points) on 16 vCPUs (Intel Xeon), summing to 25 s.", "BoltzTraP2, band interpolation and Boltzmann transport (9 atoms, 4 bands, 367 irreducible k-points): 5 s on 4 vCPUs (AMD EPYC).", "Together these used 7.7 vCPU-minutes."]}}